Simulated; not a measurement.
{"formula": "BaTe", "space_group": "Fm-3m", "property": "relaxed structure and ground state", "method": {"name": "BLYP", "program": "dft", "in_general": "The crystal is relaxed with density functional theory in a plane-wave PAW code, using BLYP, a GGA functional, with spin. DFT starts from a learned potential's guess (PET-MAD or PET-OMat) where that lies near the starting structure, and from the starting structure too where the guess goes far. A few collinear magnetic orders are tried wherever a moment survives, and the relaxation keeps the starting symmetry unless such an order lowers it. All this is at 0 K, for perfectly ordered crystals, without zero-point energy, spin–orbit coupling, a Hubbard U or long-range dispersion forces.", "caveats": ["Spin–orbit coupling, which is left out, may narrow this gap. In our tests on 257 tellurides, pooled over methods from PBE and r²SCAN to hybrids and G₀W₀, it took 0.2 eV off the gap in the median, and up to 0.6."]}, "values": {"volume_Å3_per_atom": 46.72, "density_g_per_cm3": 4.71, "formation_energy_eV_per_atom": -1.938, "band_gap_eV": 1.86, "least_direct_gap_eV": 2.19, "magnetic_order": "none"}, "structure": {"cell": {"a": 7.203}, "sites": [["Ba", "4a", 0, 0, 0], ["Te", "4b", 0.5, 0.5, 0.5]], "relaxed_in": "BLYP", "starting_structure": "a measured one from the Crystallography Open Database", "before_relaxation": {"space_group": "Fm-3m", "cell": {"a": 6.986}, "sites": [["Ba", "4a", 0, 0, 0], ["Te", "4b", 0.5, 0.5, 0.5]]}}, "measured": ["Measured at an unlisted temperature: a = 6.986 Å (Wyckoff, Crystal Structures, volume 1, 1963; COD 9008602). The relaxed volume is 9.6% larger."], "notes_on_the_results": {"notes": ["Relaxed BaTe: space group Fm-3m, 2 atoms in the primitive cell, 46.72 Å³ per atom, 4.71 g/cm³", "Neighbours: Ba has 6 Te at 3.60 Å [BaTe₆ octahedron]. Te has 6 Ba at 3.60 Å.", "Formation energy: −1.938 eV per atom, from bcc Ba (space group Im-3m) and trigonal Te (space group P3_121).", "Magnetism: no moments survive from a start with parallel spins.", "Band gap (BLYP): 1.86 eV, indirect, from Γ to X. The least direct gap is 2.19 eV, at X. Spin–orbit coupling, which is left out, may narrow this gap. In our tests on 257 tellurides, pooled over methods from PBE and r²SCAN to hybrids and G₀W₀, it took 0.2 eV off the gap in the median, and up to 0.6."]}, "run_times": {"this_calculation": ["BLYP single point (2 atoms, 5×5×5 k-mesh, spin-polarised): 1 s on 4 vCPUs (AMD EPYC).", "BLYP relaxation, 2 runs (2 atoms): 2 s (5×5×5 k-mesh, 5 steps) and 2 s (432 k-points, 3 steps) on 4 vCPUs (AMD EPYC).", "BLYP single point with band energies, 2 runs (2 atoms, 5×5×5 k-mesh): 1 s (bands at 29 k-points) and 1 s (bands at 5 k-points) on 4 vCPUs (AMD EPYC).", "Together these used 28 vCPU-seconds."]}}